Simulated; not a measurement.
{"formula": "Ga2Te5", "space_group": "I4/m", "property": "point defect", "of": {"defect": "interstitial H"}, "method": {"name": "HSE06 supercell at one k-point, with the atoms held where r²SCAN+rVV10 left them after a search in PBEsol, and corrected for its size", "program": "VASP 6.6.1, with our DFT code for the band gap and the permittivities, and pydefect 0.10.1 for the correction", "known_error": "Hydrogen's levels were 0.09 eV from measured ones on average in eight semiconductors."}, "notes": ["Charges from +1 to −1 were calculated, in a supercell of 56 atoms whose images lie 13.2 Å apart. There, at one mean-value k-point, away from Γ, VASP relaxed twelve defect structures with PBEsol, and then, with r²SCAN+rVV10, the best at each charge that the defect held. A relaxation stops, often at its first step in the second functional, once it is predicted to gain under 4 meV more in the first or 8 meV in the second, and that gain is counted. One that runs out of steps may have up to 50 meV left. The size correction (after Kumagai and Oba) uses a static permittivity of 13 to 27 by axis.", "Only its likeliest places were calculated, so a lower one may have been missed. Only the nearest neighbours are listed, so longer bonds may be left out.", "The remaining notes are on the crystal's structure and ground state.", "Without spin–orbit coupling, a narrow gap in r²SCAN+rVV10 of a compound of Sb, Te, Hg or Tl can be too wide as well as too narrow."], "caution": "Some of these results are doubtful; see the notes after them.", "values": {"host_band_gap_eV": 1.51, "stable_charges": null, "transition_levels": [{"charges": "+1/-1", "above_valence_band_eV": null, "below_conduction_band_eV": null}]}, "structure": {"cell": {"a": 8.004, "c": 6.862}, "sites": [["Ga", "4d", 0, 0.5, 0.25], ["Te", "2a", 0, 0, 0], ["Te", "8h", 0.1855, 0.3303, 0]], "relaxed_in": "r²SCAN+rVV10", "starting_structure": "a calculated one from the Materials Project"}, "ground_state": {"method": "r²SCAN+rVV10", "program": "our DFT code", "energy_above_hull_meV_per_atom": 0, "magnetic_order": "none"}, "notes_on_the_results": {"notes": ["VASP then ran HSE06 on four of the defect's structures and on the perfect cell, with the atoms held. Those are the states that were stable in r²SCAN or might become so, and the hybrid hasn't tested any other charge. The valence-band top is the perfect cell's highest level, moved by r²SCAN's step from its k-point to the true top, and the gap of 1.5 eV is HSE06's by our DFT code. These values leave out spin–orbit coupling, which narrows the ground state's gap by 0.05 eV.", "A carrier is widely spread in the hybrid. In so small a cell its exchange with itself and the size correction then make its level too deep, so that isn't settled.", "As the Fermi level rises through the gap, the defect's charge seems to go from +1 to −1. (+1/−1) isn't settled, and came out 1.36 eV above the valence-band top and 0.15 eV below the conduction-band bottom. It takes more than one electron at once (negative U), and there the charge 0 lies 0.15 eV higher by a hydrogen-like estimate.", "Counting from the valence-band top, the study from r²SCAN+rVV10's energies, in the same gap, has (+1/0) shallow, under 0.01 eV from the conduction-band bottom by a hydrogen-like model.", "At a charge of +1, it has 1 Te at 1.69 Å. At a charge of −1, it has 2 Te at 1.89 Å.", "At a charge of −1 a carrier has a wide orbital, which in so small a cell gains up to 0.07 eV too much by exchange with itself, so it may be bound that much less.", "These further numbers aren't settled. Another state at a charge of 0 isn't counted, since some of the charge is in a band. If it is counted, then by HSE06's own states, at +1, 0 and −1, (+1/0) lies 0.20 eV below the conduction-band bottom, and (0/−1) lies 0.11 eV below the conduction-band bottom. The energy of so spread an electron depends on the cell. At its one k-point, the perfect crystal's lowest empty level lies 0.04 eV above the conduction-band bottom, and the electron gains up to 0.07 eV by exchange with itself.", "The remaining notes are on the crystal's structure and ground state.", "Only estimates put some other structures of this formula higher, so one may still be lower. They rest on stored DFT results in our DFT code's r²SCAN, shifted by a fit to the scale of our DFT code's r²SCAN+rVV10. Only the shift depends on structures that a learned potential relaxed."]}, "run_times": {"this_property": ["Our DFT code, r²SCAN single point, 2 runs (7 atoms): 4 s (45 k-points) and 6 s (192 k-points) on 4 vCPUs (AMD EPYC).", "Our DFT code, r²SCAN single point with band energies, 3 runs (7 atoms): from 6 s (45 k-points, bands at 30 k-points) to 7 s (108 k-points, bands at 4 k-points) on 4 vCPUs (AMD EPYC), summing to 20 s.", "Our DFT code, HSE06 single point with band energies (7 atoms, 4×4×4 k-mesh, bands at 3 k-points): 37 s on 16 vCPUs (AMD EPYC).", "Our DFT code, r²SCAN DFPT Γ-point phonons, permittivity and Born charges with their ground state (7 atoms, 96 k-points, 7×7×7 k-mesh for the density and further k-points of its own for the field's response): 48 s on 16 vCPUs (AMD EPYC).", "pydefect, finite-size charge corrections, 14 runs: 2 to 3 s each on 4 vCPUs, summing to 33 s.", "Its runs, timed or not, include those on the perfect crystal, and the semilocal search for the defect's structures."]}}